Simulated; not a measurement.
{"formula": "LaFeAl3", "space_group": "Pm-3m", "property": "altermagnetism and spin splitting", "method": {"name": "r²SCAN", "program": "dft", "known_error": "Its classing of a given order agreed with a second analysis for all 137 antiferromagnets in our tests, so it is as sure as the calculated order and structure."}, "notes": ["The remaining notes are on the crystal's structure and ground state.", "r²SCAN puts the magnetic metals Cr, Fe and Co too low in energy beside many of their compounds, so one that has been made can seem unstable, most of all where that element is among its competing phases.", "r²SCAN can give a metal moments that are too large, or that the real one lacks, and can choose the wrong order."], "structure": {"cell": {"a": 4.584}, "sites": [["La", "1a", 0, 0, 0], ["Fe", "1b", 0.5, 0.5, 0.5], ["Al", "3c", 0, 0.5, 0.5]], "relaxed_in": "r²SCAN", "starting_structure": "a calculated one from the Alexandria database"}, "values": {"is_altermagnet": false, "largest_spin_moment_within_a_sphere_μB": 1.08}, "ground_state": {"method": "r²SCAN", "program": "dft", "energy_above_hull_meV_per_atom": 89, "magnetic_order": "antiferromagnetic"}, "notes_on_the_results": {"notes": ["In the calculated order, spins are opposed in 1/3 of the Fe–Fe pairs at 4.58 Å and in 2/3 at 6.48 Å. The real crystal's pattern can be another.", "It isn't an altermagnet, since a translation takes one spin's atoms to the other's, which makes the two spins' bands the same at every k-point. None of the orders that were searched is one."]}}